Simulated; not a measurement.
{"formula": "C4H18N2O9P2", "space_group": "P-1", "property": "orbital make-up of the electronic states", "method": {"name": "r²SCAN+rVV10, with Löwdin's projections of the states", "program": "our DFT code", "known_error": "In our tests on 61 crystals, our DFT code and VASP agreed within 0.05 eV on a centre and 1 point on a share nine times in ten, but another choice of orbitals often changes a share by 10 to 60% of itself, and typically moves a centre by 0.1 eV, or by 0.3 for an early metal's d and 0.7 for a metal's p."}, "notes": ["Our DFT code projects the states on free atoms' orbitals, made orthogonal by Löwdin's method, and our own script averages over energy, so counts and shares are approximate.", "A shell's centre is the mean energy of the middle 80% of its filled states, over all its element's atoms, and its marks are the means around their 10% and 90% points. Its count includes its share of the bonds, so a formally empty shell has one too.", "What a shell has below the lowest energy that is counted, as in the 2s bands of N, O and F, is left out, so its count can be short.", "Energies are from the valence-band top, and states are counted down to −12 eV. A shell may have gaps between its marks, so its centre is a mean and needn't be a level. Weight in a distant band can pull a mark far out, and the centre too.", "The shares of the highest filled and the lowest empty state are means over any states that are degenerate with them. Those within 0.3 eV can differ, since a flatter band nearby can outweigh that state.", "The remaining notes are on the crystal's structure and ground state.", "In a crystal of molecules, the gap in r²SCAN+rVV10 was typically 35 to 45% narrower than by G₀W₀ in our tests."], "caution": "Some of these results are doubtful; see the notes after them.", "structure": {"cell": {"a": 7.967, "b": 8.691, "c": 8.86, "alpha": 93.07, "beta": 93.03, "gamma": 108.99}, "sites": [["C", "2i", 0.1175, 0.2183, 0.0445], ["C", "2i", 0.132, 0.3846, 0.1145], ["C", "2i", 0.1565, 0.2025, 0.5732], ["C", "2i", 0.1769, 0.3657, 0.6535], ["H", "2i", 0, 0.3816, 0.1464], ["H", "2i", 0.0191, 0.1822, 0.9476], ["H", "2i", 0.0289, 0.1555, 0.5075], ["H", "2i", 0.0629, 0.352, 0.7222], ["H", "2i", 0.0788, 0.127, 0.1273], ["H", "2i", 0.1647, 0.1142, 0.6539], ["H", "2i", 0.1776, 0.4772, 0.0327], ["H", "2i", 0.1757, 0.4545, 0.5705], ["H", "2i", 0.23, 0.7482, 0.5279], ["H", "2i", 0.2779, 0.1084, 0.404], ["H", "2i", 0.2827, 0.5338, 0.2838], ["H", "2i", 0.2845, 0.1038, 0.9472], ["H", "2i", 0.2944, 0.3009, 0.3882], ["H", "2i", 0.3236, 0.8308, 0.028], ["H", "2i", 0.3341, 0.301, 0.9116], ["H", "2i", 0.3862, 0.5382, 0.7545], ["H", "2i", 0.388, 0.2457, 0.0839], ["H", "2i", 0.4233, 0.2546, 0.5237], ["P", "2i", 0.3469, 0.853, 0.2777], ["P", "2i", 0.3438, 0.8542, 0.7483], ["O", "2i", 0.1843, 0.7785, 0.6263], ["O", "2i", 0.2141, 0.9406, 0.2782], ["O", "2i", 0.2565, 0.4206, 0.2427], ["O", "2i", 0.2732, 0.9053, 0.8902], ["O", "2i", 0.3409, 0.418, 0.7444], ["O", "2i", 0.3285, 0.721, 0.3868], ["O", "2i", 0.3613, 0.7764, 0.1171], ["O", "2i", 0.4551, 0.7458, 0.7663], ["O", "2i", 0.456, 0.018, 0.6727], ["N", "2i", 0.2923, 0.2186, 0.9933], ["N", "2i", 0.2988, 0.2187, 0.4677]], "relaxed_in": "r²SCAN+rVV10", "starting_structure": "a measured one from the Crystallography Open Database"}, "values": {"filled_shells": {"C 2p": {"electrons_per_atom": 2.8, "centre_eV": -4.56, "lower_mark_eV": -7.9, "upper_mark_eV": -1.9}, "H 1s": {"electrons_per_atom": 0.5, "centre_eV": -5.49, "lower_mark_eV": -9.0, "upper_mark_eV": -1.7}, "P 3p": {"electrons_per_atom": 1.1, "centre_eV": -5.26, "lower_mark_eV": -8.9, "upper_mark_eV": -2.2}, "O 2p": {"electrons_per_atom": 5.0, "centre_eV": -2.85, "lower_mark_eV": -7.3, "upper_mark_eV": -0.4}, "N 2p": {"electrons_per_atom": 3.9, "centre_eV": -6.39, "lower_mark_eV": -8.5, "upper_mark_eV": -2.9}}, "shares_within_0.3_eV_of_the_valence_band_top_percent": {"O 2p": 78, "H 1s": 11, "C 2p": 7, "N 2p": 2, "the rest": 2}, "shares_within_0.3_eV_of_the_conduction_band_bottom_percent": {"H 1s": 42, "C 2p": 10, "O 2p": 3, "the rest": 45}, "shares_of_the_highest_filled_state_percent": {"O 2p": 74, "H 1s": 14, "C 2p": 8, "N 2p": 1, "the rest": 2}, "shares_of_the_lowest_empty_state_percent": {"H 1s": 44, "C 2p": 10, "O 2p": 2, "the rest": 44}}, "ground_state": {"method": "r²SCAN+rVV10", "program": "our DFT code", "energy_above_hull_meV_per_atom": 83, "magnetic_order": "none"}, "notes_on_the_results": {"notes": ["The rest of the states lies in shells that aren't named, such as most elements' outer s, or in no orbital, as between the atoms. At the conduction-band bottom it is so large that the named shells are a poor description.", "The remaining notes are on the crystal's structure and ground state.", "Its volume ends 5% smaller than in the measured structure from which it began. The calculation leaves out thermal and zero-point expansion."]}, "run_times": {"this_property": ["Our DFT code, r²SCAN+rVV10 single point with density of states (70 atoms, 36 k-points, 392-point k-mesh for the density of states): 7.1 min on 16 vCPUs (Intel Xeon)."]}}